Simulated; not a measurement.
{"formula": "NH4H2PO3", "space_group": "P2_1/c", "property": "electric field gradients and quadrupole couplings", "method": {"name": "r²SCAN+rVV10", "program": "dft", "known_error": "In our tests on 74 crystals, 83 quadrupole couplings of various elements lay typically 10% from the measured ones, and within 25% four times in five, though small ones can be far off."}, "notes": ["The gradients are for atoms at rest. Vzz is the tensor's principal value of largest size. A coupling is the size of eQVzz/h, for the isotope's tabulated quadrupole moment Q (Stone, IAEA, INDC(NDS)-0833, 2021). A site's number counts its element's sites in the structure's order.", "Our tests had no ²H, and no ¹⁴N in a molecule. Where water or a CH₃, NH₃ or NH₄ group turns, a measured coupling is an average, and can be far smaller.", "The remaining notes are on the crystal's structure and ground state.", "In a crystal of molecules, the gap in r²SCAN+rVV10 was typically 35 to 45% narrower than by G₀W₀ in our tests."], "values": {"sites": {"N": {"Vzz_1e21_V_per_m2": -0.7, "asymmetry": 0.25, "Vzz_axis": "towards a neighbouring H", "isotope": "14N", "quadrupole_coupling_size_MHz": 0.344, "highest_NQR_line_MHz": 0.28}, "H1": {"Vzz_1e21_V_per_m2": 2.93, "asymmetry": 0.03, "isotope": "2H", "quadrupole_coupling_size_MHz": 0.202, "highest_NQR_line_MHz": 0.153}, "H2": {"Vzz_1e21_V_per_m2": 2.89, "asymmetry": 0.03, "isotope": "2H", "quadrupole_coupling_size_MHz": 0.199, "highest_NQR_line_MHz": 0.151}, "H3": {"Vzz_1e21_V_per_m2": 2.89, "asymmetry": 0.03, "isotope": "2H", "quadrupole_coupling_size_MHz": 0.2, "highest_NQR_line_MHz": 0.152}, "H4": {"Vzz_1e21_V_per_m2": 2.51, "asymmetry": 0.03, "isotope": "2H", "quadrupole_coupling_size_MHz": 0.174, "highest_NQR_line_MHz": 0.132}, "H5": {"Vzz_1e21_V_per_m2": 2.62, "asymmetry": 0.09, "isotope": "2H", "quadrupole_coupling_size_MHz": 0.181, "highest_NQR_line_MHz": 0.14}, "H6": {"Vzz_1e21_V_per_m2": 1.73, "asymmetry": 0.01, "isotope": "2H", "quadrupole_coupling_size_MHz": 0.119, "highest_NQR_line_MHz": 0.09}, "P": {"Vzz_1e21_V_per_m2": 3.87, "asymmetry": 0.17}, "O1": {"Vzz_1e21_V_per_m2": 11.2, "asymmetry": 0.64, "isotope": "17O", "quadrupole_coupling_size_MHz": 6.91, "highest_NQR_line_MHz": 1.94}, "O2": {"Vzz_1e21_V_per_m2": 7.01, "asymmetry": 0.04, "isotope": "17O", "quadrupole_coupling_size_MHz": 4.34, "highest_NQR_line_MHz": 1.3}, "O3": {"Vzz_1e21_V_per_m2": 8.1, "asymmetry": 0.24, "isotope": "17O", "quadrupole_coupling_size_MHz": 5.02, "highest_NQR_line_MHz": 1.49}}}, "structure": {"cell": {"a": 6.23, "b": 7.864, "c": 8.831, "beta": 121.23}, "sites": [["N", "4e", 0.1032, 0.1299, 0.3815], ["H", "4e", 0.0787, 0.587, 0.1912], ["H", "4e", 0.1292, 0.2428, 0.3341], ["H", "4e", 0.1543, 0.1417, 0.512], ["H", "4e", 0.2174, 0.0404, 0.371], ["H", "4e", 0.3233, 0.7293, 0.9472], ["H", "4e", 0.3275, 0.0643, 0.0958], ["P", "4e", 0.4235, 0.5947, 0.6742], ["O", "4e", 0.2598, 0.7276, 0.5238], ["O", "4e", 0.3026, 0.1032, 0.7678], ["O", "4e", 0.3626, 0.6179, 0.8174]], "relaxed_in": "r²SCAN+rVV10", "starting_structure": "a calculated one from the Materials Project"}, "ground_state": {"method": "r²SCAN+rVV10", "program": "dft", "energy_above_hull_meV_per_atom": 8, "magnetic_order": "none"}, "notes_on_the_results": {"notes": ["By Löwdin's projections, N's p orbital along the axis of Vzz holds 1.43 electrons, and the two across it 1.40 each on average. These counts move charge from anions to cations, so they compare only between sites with like neighbours, and to about 0.03 electron. In our tests an imbalance of under 0.2 electron followed the gradient poorly."]}, "run_times": {"this_property": ["r²SCAN+rVV10 single point with electric field gradients (44 atoms, 120 k-points): 14 s on 16 vCPUs (AMD EPYC).", "r²SCAN+rVV10 single point (44 atoms, 120 k-points): 14 s on 16 vCPUs (AMD EPYC).", "Together these used 7.5 vCPU-minutes."]}}